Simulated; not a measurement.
{"material": "amorphous H₄₉C₄₀B₁₁ at 1.324 g/cm³", "nominal_atomic_percent": {"B": 11.0, "C": 40.0, "H": 49.0}, "how_its_cells_were_made": "Learned potentials (NEPs) cooled 6 melts of about 153 atoms (starting temperature 3300 to 3800 K) at 7.1 to 33 K/ps, at the stated density. Of several coolings of each, the amorphous one of lowest energy was annealed by the learned potential PET-MAD. The amorphous ones were 5 from NEP89. VASP, in r²SCAN+rVV10 without spin, then relaxed each glass's atoms at 0 K. Springs hindered gas molecules from forming while it was hot. The density is an input. So fast a quench leaves far more dangling bonds than a real film has, and the composition may really crystallise or unmix.", "remarks": ["Some of these results are doubtful; see the notes after them."], "cells": 5, "density": {"method": "It's an input.", "g_per_cm3": 1.32}, "pressure": {"method": "The static pressure at that density, in r²SCAN+rVV10 by our DFT code.", "known_error": "It was within 1.5 GPa of VASP's in 19 films. It depends on the quench, and isn't a prediction of a deposited film's stress.", "gpa": 0.9}, "thermal_conductivity": {"method": "Calculated by the harmonic theory of Allen and Feldman, in r²SCAN+rVV10 without spin, by our plane-wave PAW DFT code. That relaxed each cell's atoms again at its volume, to 0.003 eV/Å, and found its force constants by perturbation theory, at 500 eV and the k-point (¼, ¼, ¼). They were interpolated to 4×4×4 wavevectors, with the long-ranged forces of the Born charges. Those forces are left out in cells 3, 4 and 5, where the filled and empty levels at that k-point, which may be a defect's, lie within 0.5 eV, and the levels there are smeared by 0.05 eV. A mode's diffusivity sums its couplings to the others by the heat flux, and we gave that sum's delta function a Gaussian's standard deviation of 2.2 meV, which is four spacings of the lower half of the modes. The modes have Bose–Einstein statistics, and the structure is frozen at every temperature. Anharmonicity, the long free paths of sound waves, any electrons' heat and a film's interfaces are left out.", "known_error": "It failed its check, and can read far too low. For 17 films of silicon nitride, silicon and carbon at room temperature, it gave a median 0.7 of the measured value, and 0.4 to 1.0 for eight in ten. It told them apart no better than one constant does. Hydrogenated silicon came out at a third of the measured value, and a bulk diamond-like carbon at under a tenth. Three carbon films read 0.8 to 1.5 at room temperature, and 0.4 to 0.9 at 100 K.", "numerical_tests": "In tests on ten networks' cells, more k-points moved the value at 300 K by 1% or less, and the Born charges' forces by up to 3%. Twice the atoms raised silicon's by 11%. VASP's force constants, with our own sum, agreed within about 1% in one cell.", "cautions": ["Some of these results are doubtful; see the notes after them."], "at_300_k_w_per_m_k": 0.563, "its_standard_error_over_the_cells": 0.02, "by_cell_at_300_k_w_per_m_k": {"1": 0.545, "2": 0.619, "3": 0.574, "4": 0.5, "5": 0.577}, "thermal_diffusivity_at_300_k_mm2_per_s": 0.331, "by_temperature_w_per_m_k": {"100 K": 0.266, "150 K": 0.366, "200 K": 0.446, "250 K": 0.51, "300 K": 0.563, "400 K": 0.642, "500 K": 0.696, "600 K": 0.732}, "notes_on_the_results": {"cautions": ["In cell 4, halving or doubling the Gaussian changes the value at 300 K by 11%."]}}, "minimum_thermal_conductivity": {"method": "Cahill and Pohl's formula, for comparison, with the speeds of sound from Voigt's averages of VASP's r²SCAN+rVV10 elastic constants. For those a learned potential proposed how the ions follow a strain.", "known_error": "For 17 films, the value at 300 K was a median 0.75 of the measured one, and 0.55 to 1.5 for eight in ten. It told them apart no better than one constant does.", "longitudinal_and_transverse_speeds_km_per_s": [6.14, 3.31], "at_300_k_w_per_m_k": 1.4, "at_high_temperature_w_per_m_k": 1.8}, "thermodynamics": {"method": "Our harmonic sums over the same r²SCAN+rVV10 modes of our DFT code, at constant volume.", "known_error": "They weren't checked against measurements. They leave out anharmonicity, expansion, the glass transition and the configurational entropy.", "heat_capacity_j_per_g_k": {"100 K": 0.413, "150 K": 0.637, "200 K": 0.853, "250 K": 1.07, "300 K": 1.29, "400 K": 1.69, "500 K": 2.02, "600 K": 2.29}, "vibrational_entropy_at_300_k_j_per_k_and_mole_of_atoms": 7.38, "zero_point_energy_mev_per_atom": 221.0}, "vibrations": {"method": "Our sums over the same harmonic r²SCAN+rVV10 modes and Allen–Feldman diffusivities of our DFT code, with the cells pooled. A participation ratio is 1 where all atoms share a mode's energy equally.", "known_error": "They weren't checked against measurements. In four cells of various glasses, VASP's wavenumbers agreed within about 5 cm⁻¹ (root mean square). So small a cell describes the lowest band poorly, and overstates a localised mode's participation ratio.", "columns": ["per cent of the modes", "their mean diffusivity in mm²/s", "per cent of the conductivity at 300 K", "their mean participation ratio at Γ", "per cent of the infrared intensity at Γ, by the Born charges of cells 1 and 2"], "by_wavenumber_per_cm": {"0 to 200": [9.3, 0.53, 43.6, 0.25, 1.2], "200 to 400": [10.9, 0.345, 29.0, 0.31, 2.2], "400 to 600": [8.5, 0.3, 14.8, 0.3, 3.0], "600 to 800": [8.2, 0.212, 6.7, 0.25, 4.8], "800 to 1000": [11.9, 0.13, 3.7, 0.23, 10.5], "1000 to 1200": [12.7, 0.095, 1.6, 0.18, 22.7], "1200 to 1400": [12.5, 0.055, 0.5, 0.13, 24.2], "1400 to 1600": [8.8, 0.026, 0.1, 0.06, 16.2], "1600 to 1800": [0.8, 0.002, 0.0, 0.02, 2.0], "1800 to 2000": [0.1, 0.003, 0.0, 0.01, 1.6], "2000 to 2200": [0.1, 0.0, 0.0, 0.01, 0.1], "2400 to 2600": [0.5, 0.0, 0.0, 0.01, 0.9], "2600 to 2800": [0.3, 0.0, 0.0, 0.01, 0.9], "2800 to 3000": [4.3, 0.002, 0.0, 0.01, 3.3], "3000 to 3200": [10.7, 0.003, 0.0, 0.02, 6.3], "3200 to 3400": [0.3, 0.0, 0.0, 0.01, 0.1]}}, "notes_on_the_results": {"remarks": ["1 of the 6 melts ended with crystallites or stacked layers, and is left out.", "The cells together hold free molecules, which a real film might lose: 2 C2H6, 1 C3H6."]}, "run_times": ["r²SCAN+rVV10 relaxation, perturbation theory with a field and Allen–Feldman sums in our DFT code, 2 runs (151 to 153 atoms): 783 to 872 s each on 16 vCPUs (AMD EPYC).", "r²SCAN+rVV10 relaxation, perturbation theory and Allen–Feldman sums in our DFT code, 3 runs (153 atoms): 778 to 1,261 s each on 16 vCPUs (AMD EPYC)."]}